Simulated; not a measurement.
{"formula": "Sc8C3O3N", "space_group": "R-3m", "property": "orbital make-up of the electronic states", "method": {"name": "r²SCAN, with Löwdin's projections of the states", "program": "our DFT code", "known_error": "In our tests on 61 crystals, our DFT code and VASP agreed within 0.05 eV on a centre and 1 point on a share nine times in ten, but another choice of orbitals often changes a share by 10 to 60% of itself, and typically moves a centre by 0.1 eV, or by 0.3 for an early metal's d and 0.7 for a metal's p."}, "notes": ["Our DFT code projects the states on free atoms' orbitals, made orthogonal by Löwdin's method, and our own script averages over energy, so counts and shares are approximate.", "A shell's centre is the mean energy of the middle 80% of its filled states, over all its element's atoms, and its marks are the means around their 10% and 90% points. Its count includes its share of the bonds, so a formally empty shell has one too.", "What a shell has below the lowest energy that is counted, as in the 2s bands of N, O and F, is left out, so its count can be short.", "Energies are from the Fermi level, and states are counted down to −12 eV. A shell may have gaps between its marks, so its centre is a mean and needn't be a level. Weight in a distant band can pull a mark far out, and the centre too.", "Densities of states are of both spins, and are converged to about 5%, except beside narrow peaks and in dips. Those at the Fermi level are averaged over about 0.1 eV, so beside a steep edge they take in its tail.", "The rest of the states lies in shells that aren't named, such as most elements' outer s, or in no orbital, as between the atoms. Most metals' empty p shells aren't projected on, so their neighbours' counts and shares take in part of that weight.", "The d shell of Sc is wide enough to take in part of the neighbours' states, so its weight in the filled states and at the Fermi level can be too high."], "structure": {"cell": {"a": 6.473, "c": 15.752}, "sites": [["Sc", "6c", 0, 0, 0.2467], ["Sc", "18h", 0.1645, 0.8355, 0.579], ["C", "9d", 0.5, 0, 0.5], ["O", "9e", 0.5, 0, 0], ["N", "3b", 0, 0, 0.5]], "relaxed_in": "r²SCAN", "starting_structure": "a calculated one from the Alexandria database"}, "values": {"filled_shells": {"Sc 3d": {"electrons_per_atom": 1.6, "centre_eV": -3.16, "lower_mark_eV": -7.5, "upper_mark_eV": -0.8}, "C 2p": {"electrons_per_atom": 3.5, "centre_eV": -2.35, "lower_mark_eV": -3.5, "upper_mark_eV": -1.5}, "O 2p": {"electrons_per_atom": 5.0, "centre_eV": -5.81, "lower_mark_eV": -6.5, "upper_mark_eV": -4.6}, "N 2p": {"electrons_per_atom": 4.3, "centre_eV": -4.25, "lower_mark_eV": -4.9, "upper_mark_eV": -3.2}}, "states_at_the_fermi_level_per_eV_per_atom": 0.19, "mean_states_per_eV_per_atom_in_ranges_from_the_fermi_level": {"−1.5 to 0 eV": 0.22, "−0.3 to 0 eV": 0.14, "0 to 0.3 eV": 0.28, "0 to 1.5 eV": 0.32}, "shares_at_the_fermi_level_percent": {"Sc 3d": 89, "C 2p": 5, "O 2p": 3, "the rest": 3}, "states_at_the_fermi_level_per_eV_per_atom_of_its_element": {"Sc 3d": 0.32, "C 2p": 0.047, "O 2p": 0.025, "N 2p": 0.005}}, "ground_state": {"method": "r²SCAN", "program": "our DFT code", "energy_above_hull_meV_per_atom": 17, "magnetic_order": "none"}, "notes_on_the_results": {"notes": ["Within 1.5 eV of the Fermi level the density of states, per eV and atom and averaged over about 0.1 eV, is highest (0.51) at the upper end of that range. Within 1.5 eV of the Fermi level it is lowest (0.040) at −0.60 eV."]}, "run_times": {"this_property": ["Our DFT code, r²SCAN single point with density of states (15 atoms, 7×7×7 k-mesh, 13×13×13 k-mesh for the density of states): 24 s on 16 vCPUs (AMD EPYC)."]}}